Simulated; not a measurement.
{"material": "amorphous Nb₂Si₂O₉ on 4H-SiC", "family": "amorphous insulators on GaN and silicon carbide", "design": {"channel": "4H-SiC", "host": "Nb", "guest": "Si", "share": 0.5, "nitrogen": 0}, "what": "one periodic stack of amorphous Nb₂Si₂O₉ and 4H-SiC(0001), with two interfaces", "formula": "Nb16C120H24O84Si136", "method": "Quenched from the melt with the learned potential PET-MAD, and partly relaxed in r²SCAN with the channel's inner planes held. The barriers use this stack's line-up, HSE06 edges for the channel, and dielectric-dependent PBE0 edges for the vibrating glass. The channel is two mirrored halves, whose backs are capped with hydrogen and face each other across a gap.", "check_against_measurements": {"summary": "Barriers for holes were compared with 18 photoemission values from three groups, mostly of simple oxides on GaN. A change of insulator within one group's values was 0.63 eV off, against 1.03 eV for predicting no change, but among the metal oxides alone it was hardly better than predicting no change. Barriers for electrons failed the same check (1.6 eV off, no better than no change), and oxynitrides, the interface's own dipole and the other properties are unchecked.", "properties": {"barrier for holes": {"bar": "missed, with an error in a change of 0.63 eV, where 0.5 was allowed and predicting no change gives 1.03", "least_change_taken_as_resolved": "0.65 eV"}}, "failed": {"barrier for electrons": "an error in a change of 1.63 eV, against a bar of 0.50 and 1.60 for predicting no change"}}, "known_limit": "Against 12 measured cases on GaN and SiC, ten of this method's conduction edges were within about 0.8 eV, as often high as low. MgO's was about 3 eV too low, and that of an oxide of Al and Ti 1.5 eV too high. So a change in the barrier for electrons between insulators was no better than predicting none.", "caveats": ["By our own rule, a cell is partly crystallised if its cations' strongest Bragg peak is over half a perfect crystal's. Glassy ones have 0.15 to 0.4 of it, and some lie between.", "The hybrid's gaps of these glasses can miss those of real films by about 2 eV either way. Silica's is 9.9 eV against a measured 8.9 (Afanas'ev and Stesmans, 2000), and MgO's barriers on GaN are 2.3 eV for holes and 0.1 for electrons, against a measured 1.2 and 2.8 (Supardan and colleagues, 2019)."], "against_photoemission": "This very pair wasn't compared. In the check's SiO₂ on 4H-SiC, the insulator's conduction edge over the channel's valence edge is 0.13 eV above one group's measured value, and the barrier for holes is 0.88 eV above one group's measured value. This design may miss by another amount.", "quench_ps": 13.8, "partly_crystallised": false, "strongest_bragg_peak_of_the_cations": 0.246, "barriers_ev": {"electrons": 0.671, "holes": 2.886}, "r2scan_gap_at_one_k_point_ev": 1.797, "largest_force_left_ev_angstrom": 0.078, "structure_from_learned_potential": {"lattice_angstrom": [[9.228, 5.328, 0.0], [-9.228, 5.328, 0.0], [0.0, 0.0, 47.281]], "sites_fractional": [["Si", 0.9992, 0.5059, 0.5787], ["Si", 0.1653, 0.8355, 0.58], ["Si", 0.9994, 0.0106, 0.5817], ["Si", 0.1682, 0.3433, 0.5789], ["Si", 0.333, 0.6678, 0.5797], ["Si", 0.3337, 0.172, 0.5794], ["Si", 0.5065, 0.5072, 0.5807], ["Si", 0.671, 0.8377, 0.5791], ["Si", 0.5018, 0.0074, 0.581], ["Si", 0.6689, 0.3369, 0.5794], ["Si", 0.8353, 0.6711, 0.5787], ["Si", 0.836, 0.1725, 0.5797], ["C", 0.1681, 0.6707, 0.5659], ["C", 0.3329, 0.003, 0.5672], ["C", 0.1671, 0.173, 0.5674], ["C", 0.3381, 0.5047, 0.5662], ["C", 0.5008, 0.8378, 0.5681], ["C", 0.5013, 0.3373, 0.5666], ["C", 0.6696, 0.6711, 0.5659], ["C", 0.8352, 0.006, 0.5661], ["C", 0.6685, 0.1697, 0.5665], ["C", 0.8325, 0.5029, 0.5655], ["C", 0.0015, 0.8425, 0.567], ["C", 0.0, 0.3391, 0.566], ["Si", 0.1669, 0.6673, 0.5263], ["Si", 0.3331, 0.0002, 0.5268], ["Si", 0.1665, 0.1673, 0.5268], ["Si", 0.3344, 0.5007, 0.5264], ["Si", 0.4999, 0.8343, 0.527], ["Si", 0.5002, 0.3342, 0.5266], ["Si", 0.667, 0.6671, 0.5263], ["Si", 0.8339, 0.0009, 0.5264], ["Si", 0.667, 0.1669, 0.5266], ["Si", 0.8329, 0.5001, 0.526], ["Si", 0.0003, 0.8356, 0.5268], ["Si", 0.9997, 0.3343, 0.5262], ["C", 0.1667, 0.5, 0.5131], ["C", 0.3333, 0.8333, 0.5131], ["C", 0.1667, 1.0, 0.5131], ["C", 0.3333, 0.3333, 0.5131], ["C", 0.5, 0.6667, 0.5131], ["C", 0.5, 0.1667, 0.5131], ["C", 0.6667, 0.5, 0.5131], ["C", 0.8333, 0.8333, 0.5131], ["C", 0.6667, 1.0, 0.5131], ["C", 0.8333, 0.3333, 0.5131], ["C", 0.0, 0.6667, 0.5131], ["C", 0.0, 0.1667, 0.5131], ["Si", 0.1667, 0.5, 0.4731], ["Si", 0.3333, 0.8333, 0.4731], ["Si", 0.1667, 1.0, 0.4731], ["Si", 0.3333, 0.3333, 0.4731], ["Si", 0.5, 0.6667, 0.4731], ["Si", 0.5, 0.1667, 0.4731], ["Si", 0.6667, 0.5, 0.4731], ["Si", 0.8333, 0.8333, 0.4731], ["Si", 0.6667, 1.0, 0.4731], ["Si", 0.8333, 0.3333, 0.4731], ["Si", 0.0, 0.6667, 0.4731], ["Si", 0.0, 0.1667, 0.4731], ["C", 0.1667, 0.6667, 0.4598], ["C", 0.3333, 0.0, 0.4598], ["C", 0.1667, 0.1667, 0.4598], ["C", 0.3333, 0.5, 0.4598], ["C", 0.5, 0.8333, 0.4598], ["C", 0.5, 0.3333, 0.4598], ["C", 0.6667, 0.6667, 0.4598], ["C", 0.8333, 0.0, 0.4598], ["C", 0.6667, 0.1667, 0.4598], ["C", 0.8333, 0.5, 0.4598], ["C", 0.0, 0.8333, 0.4598], ["C", 0.0, 0.3333, 0.4598], ["Si", 0.1667, 0.6667, 0.4198], ["Si", 0.3333, 0.0, 0.4198], ["Si", 0.1667, 0.1667, 0.4198], ["Si", 0.3333, 0.5, 0.4198], ["Si", 0.5, 0.8333, 0.4198], ["Si", 0.5, 0.3333, 0.4198], ["Si", 0.6667, 0.6667, 0.4198], ["Si", 0.8333, 0.0, 0.4198], ["Si", 0.6667, 0.1667, 0.4198], ["Si", 0.8333, 0.5, 0.4198], ["Si", 0.0, 0.8333, 0.4198], ["Si", 0.0, 0.3333, 0.4198], ["C", 1.0, 0.5, 0.4066], ["C", 0.1667, 0.8333, 0.4066], ["C", 0.0, 0.0, 0.4066], ["C", 0.1667, 0.3333, 0.4066], ["C", 0.3333, 0.6667, 0.4066], ["C", 0.3333, 0.1667, 0.4066], ["C", 0.5, 0.5, 0.4066], ["C", 0.6667, 0.8333, 0.4066], ["C", 0.5, 1.0, 0.4066], ["C", 0.6667, 0.3333, 0.4066], ["C", 0.8333, 0.6667, 0.4066], ["C", 0.8333, 0.1667, 0.4066], ["Si", 1.0, 0.5, 0.3666], ["Si", 0.1667, 0.8333, 0.3666], ["Si", 0.0, 0.0, 0.3666], ["Si", 0.1667, 0.3333, 0.3666], ["Si", 0.3333, 0.6667, 0.3666], ["Si", 0.3333, 0.1667, 0.3666], ["Si", 0.5, 0.5, 0.3666], ["Si", 0.6667, 0.8333, 0.3666], ["Si", 0.5, 1.0, 0.3666], ["Si", 0.6667, 0.3333, 0.3666], ["Si", 0.8333, 0.6667, 0.3666], ["Si", 0.8333, 0.1667, 0.3666], ["C", 0.1667, 0.6667, 0.3532], ["C", 0.3333, 0.0, 0.3532], ["C", 0.1667, 0.1667, 0.3532], ["C", 0.3333, 0.5, 0.3532], ["C", 0.5, 0.8333, 0.3532], ["C", 0.5, 0.3333, 0.3532], ["C", 0.6667, 0.6667, 0.3532], ["C", 0.8333, 0.0, 0.3532], ["C", 0.6667, 0.1667, 0.3532], ["C", 0.8333, 0.5, 0.3532], ["C", 0.0, 0.8333, 0.3532], ["C", 0.0, 0.3333, 0.3532], ["H", 0.1667, 0.6667, 0.3306], ["H", 0.3333, 0.0, 0.3306], ["H", 0.1667, 0.1667, 0.3306], ["H", 0.3333, 0.5, 0.3306], ["H", 0.5, 0.8333, 0.3306], ["H", 0.5, 0.3333, 0.3306], ["H", 0.6667, 0.6667, 0.3306], ["H", 0.8333, 0.0, 0.3306], ["H", 0.6667, 0.1667, 0.3306], ["H", 0.8333, 0.5, 0.3306], ["H", 0.0, 0.8333, 0.3306], ["H", 0.0, 0.3333, 0.3306], ["Si", 0.9988, 0.503, 0.0001], ["Si", 0.1654, 0.8341, 0.0028], ["Si", 0.9965, 0.0004, 0.0005], ["Si", 0.1646, 0.3344, 0.9991], ["Si", 0.328, 0.6619, 0.0019], ["Si", 0.3338, 0.1673, 0.9992], ["Si", 0.4928, 0.4958, 0.9994], ["Si", 0.6612, 0.834, 0.0014], ["Si", 0.491, 0.9959, 0.9977], ["Si", 0.6617, 0.3329, 0.0003], ["Si", 0.8273, 0.6643, 0.0], ["Si", 0.8295, 0.1642, 1.0], ["C", 0.1637, 0.6658, 0.015], ["C", 0.3315, 0.0013, 0.0136], ["C", 0.1652, 0.1669, 0.0122], ["C", 0.3301, 0.4979, 0.0139], ["C", 0.4939, 0.8325, 0.0131], ["C", 0.4969, 0.3333, 0.0138], ["C", 0.6608, 0.6649, 0.0128], ["C", 0.8306, 0.9994, 0.0143], ["C", 0.6609, 0.1632, 0.0118], ["C", 0.8309, 0.4991, 0.013], ["C", 0.9959, 0.8326, 0.013], ["C", 0.9966, 0.3336, 0.0122], ["Si", 0.1662, 0.6662, 0.0541], ["Si", 0.3339, 0.0008, 0.0533], ["Si", 0.1667, 0.167, 0.0527], ["Si", 0.333, 0.4994, 0.0534], ["Si", 0.4989, 0.8337, 0.0532], ["Si", 0.4993, 0.3334, 0.0533], ["Si", 0.6654, 0.6659, 0.053], ["Si", 0.8331, 0.0001, 0.0536], ["Si", 0.6652, 0.1656, 0.0526], ["Si", 0.833, 0.4998, 0.0531], ["Si", 0.999, 0.8332, 0.0533], ["Si", 0.9995, 0.3335, 0.0528], ["C", 0.1667, 0.5, 0.0665], ["C", 0.3333, 0.8333, 0.0665], ["C", 0.1667, 1.0, 0.0665], ["C", 0.3333, 0.3333, 0.0665], ["C", 0.5, 0.6667, 0.0665], ["C", 0.5, 0.1667, 0.0665], ["C", 0.6667, 0.5, 0.0665], ["C", 0.8333, 0.8333, 0.0665], ["C", 0.6667, 1.0, 0.0665], ["C", 0.8333, 0.3333, 0.0665], ["C", 0.0, 0.6667, 0.0665], ["C", 0.0, 0.1667, 0.0665], ["Si", 0.1667, 0.5, 0.1065], ["Si", 0.3333, 0.8333, 0.1065], ["Si", 0.1667, 1.0, 0.1065], ["Si", 0.3333, 0.3333, 0.1065], ["Si", 0.5, 0.6667, 0.1065], ["Si", 0.5, 0.1667, 0.1065], ["Si", 0.6667, 0.5, 0.1065], ["Si", 0.8333, 0.8333, 0.1065], ["Si", 0.6667, 1.0, 0.1065], ["Si", 0.8333, 0.3333, 0.1065], ["Si", 0.0, 0.6667, 0.1065], ["Si", 0.0, 0.1667, 0.1065], ["C", 0.1667, 0.6667, 0.1198], ["C", 0.3333, 0.0, 0.1198], ["C", 0.1667, 0.1667, 0.1198], ["C", 0.3333, 0.5, 0.1198], ["C", 0.5, 0.8333, 0.1198], ["C", 0.5, 0.3333, 0.1198], ["C", 0.6667, 0.6667, 0.1198], ["C", 0.8333, 0.0, 0.1198], ["C", 0.6667, 0.1667, 0.1198], ["C", 0.8333, 0.5, 0.1198], ["C", 0.0, 0.8333, 0.1198], ["C", 0.0, 0.3333, 0.1198], ["Si", 0.1667, 0.6667, 0.1598], ["Si", 0.3333, 0.0, 0.1598], ["Si", 0.1667, 0.1667, 0.1598], ["Si", 0.3333, 0.5, 0.1598], ["Si", 0.5, 0.8333, 0.1598], ["Si", 0.5, 0.3333, 0.1598], ["Si", 0.6667, 0.6667, 0.1598], ["Si", 0.8333, 0.0, 0.1598], ["Si", 0.6667, 0.1667, 0.1598], ["Si", 0.8333, 0.5, 0.1598], ["Si", 0.0, 0.8333, 0.1598], ["Si", 0.0, 0.3333, 0.1598], ["C", 1.0, 0.5, 0.173], ["C", 0.1667, 0.8333, 0.173], ["C", 0.0, 0.0, 0.173], ["C", 0.1667, 0.3333, 0.173], ["C", 0.3333, 0.6667, 0.173], ["C", 0.3333, 0.1667, 0.173], ["C", 0.5, 0.5, 0.173], ["C", 0.6667, 0.8333, 0.173], ["C", 0.5, 1.0, 0.173], ["C", 0.6667, 0.3333, 0.173], ["C", 0.8333, 0.6667, 0.173], ["C", 0.8333, 0.1667, 0.173], ["Si", 1.0, 0.5, 0.213], ["Si", 0.1667, 0.8333, 0.213], ["Si", 0.0, 0.0, 0.213], ["Si", 0.1667, 0.3333, 0.213], ["Si", 0.3333, 0.6667, 0.213], ["Si", 0.3333, 0.1667, 0.213], ["Si", 0.5, 0.5, 0.213], ["Si", 0.6667, 0.8333, 0.213], ["Si", 0.5, 1.0, 0.213], ["Si", 0.6667, 0.3333, 0.213], ["Si", 0.8333, 0.6667, 0.213], ["Si", 0.8333, 0.1667, 0.213], ["C", 0.1667, 0.6667, 0.2263], ["C", 0.3333, 0.0, 0.2263], ["C", 0.1667, 0.1667, 0.2263], ["C", 0.3333, 0.5, 0.2263], ["C", 0.5, 0.8333, 0.2263], ["C", 0.5, 0.3333, 0.2263], ["C", 0.6667, 0.6667, 0.2263], ["C", 0.8333, 0.0, 0.2263], ["C", 0.6667, 0.1667, 0.2263], ["C", 0.8333, 0.5, 0.2263], ["C", 0.0, 0.8333, 0.2263], ["C", 0.0, 0.3333, 0.2263], ["H", 0.1667, 0.6667, 0.249], ["H", 0.3333, 0.0, 0.249], ["H", 0.1667, 0.1667, 0.249], ["H", 0.3333, 0.5, 0.249], ["H", 0.5, 0.8333, 0.249], ["H", 0.5, 0.3333, 0.249], ["H", 0.6667, 0.6667, 0.249], ["H", 0.8333, 0.0, 0.249], ["H", 0.6667, 0.1667, 0.249], ["H", 0.8333, 0.5, 0.249], ["H", 0.0, 0.8333, 0.249], ["H", 0.0, 0.3333, 0.249], ["Nb", 0.5104, 0.3299, 0.9386], ["Si", 0.6905, 0.8344, 0.6469], ["O", 0.6599, 0.8512, 0.967], ["Si", 0.9248, 0.1163, 0.6365], ["O", 0.7956, 0.9986, 0.6569], ["O", 0.9775, 0.9167, 0.8812], ["O", 0.7584, 0.737, 0.6608], ["O", 0.8682, 0.6114, 0.714], ["O", 0.8603, 0.8562, 0.7234], ["O", 0.3973, 0.0756, 0.7332], ["O", 0.2527, 0.488, 0.7065], ["O", 0.9787, 0.6735, 0.6602], ["O", 0.7922, 0.0175, 0.8428], ["O", 0.0264, 0.2278, 0.6615], ["O", 0.4211, 0.5092, 0.7504], ["O", 0.5268, 0.5233, 0.6147], ["Nb", 0.5135, 0.9527, 0.8245], ["O", 0.5245, 0.5491, 0.698], ["O", 0.3372, 0.2917, 0.7134], ["O", 0.1991, 0.0444, 0.8078], ["Nb", 0.6264, 0.56, 0.837], ["O", 0.498, 0.7986, 0.8433], ["O", 0.0769, 0.4228, 0.7766], ["O", 0.3446, 0.3289, 0.9191], ["Si", 0.047, 0.8337, 0.8977], ["O", 0.8589, 0.9268, 0.7848], ["O", 0.1762, 0.8233, 0.9681], ["O", 0.3522, 0.1687, 0.9649], ["O", 0.5916, 0.1312, 0.8451], ["O", 0.2921, 0.6641, 0.8725], ["Si", 0.4593, 0.684, 0.8757], ["O", 0.8708, 0.4142, 0.746], ["Si", 0.7378, 0.2922, 0.8425], ["O", 0.3408, 0.174, 0.6147], ["Nb", 0.0676, 0.3795, 0.6872], ["O", 0.0226, 0.536, 0.9653], ["O", 0.7852, 0.8053, 0.9255], ["O", 0.3904, 0.9393, 0.7887], ["O", 0.9824, 0.9995, 0.9654], ["O", 0.9962, 0.5264, 0.6132], ["Nb", 0.4961, 0.1909, 0.6364], ["O", 0.8285, 0.1443, 0.9655], ["O", 0.3294, 0.5825, 0.797], ["O", 0.2351, 0.745, 0.9246], ["O", 0.8515, 0.1704, 0.7658], ["O", 0.0294, 0.2096, 0.869], ["O", 0.6586, 0.5074, 0.9215], ["Nb", 0.8453, 0.1025, 0.8023], ["O", 0.8505, 0.1783, 0.6145], ["O", 0.4766, 0.5522, 0.8597], ["O", 0.8187, 0.6579, 0.966], ["O", 0.4223, 0.6139, 0.9095], ["O", 0.8542, 0.6686, 0.6129], ["O", 0.1735, 0.9595, 0.9179], ["Si", 0.8193, 0.4426, 0.7155], ["O", 0.1737, 0.3492, 0.965], ["O", 0.3291, 0.4523, 0.6539], ["Si", 0.1592, 0.5301, 0.8026], ["Si", 0.2373, 0.5045, 0.634], ["Si", 0.1777, 0.1717, 0.7932], ["O", 0.3021, 0.6473, 0.9669], ["O", 0.5415, 0.3649, 0.6594], ["O", 0.1301, 0.666, 0.803], ["O", 0.6915, 0.8426, 0.6128], ["O", 0.4449, 0.0955, 0.6716], ["O", 0.0474, 0.1793, 0.8094], ["O", 0.6389, 0.9688, 0.7964], ["O", 0.4888, 0.1694, 0.9189], ["O", 0.3907, 0.9329, 0.8915], ["O", 0.6239, 0.8141, 0.8851], ["O", 0.1237, 0.1229, 0.7604], ["O", 0.1601, 0.3628, 0.613], ["Nb", 0.815, 0.9418, 0.8755], ["O", 0.5274, 0.7296, 0.6563], ["Nb", 0.8218, 0.9838, 0.9447], ["O", 0.8331, 0.0602, 0.9083], ["O", 0.6486, 0.3389, 0.9661], ["Nb", 0.2051, 0.8702, 0.7981], ["Nb", 0.4489, 0.1989, 0.7064], ["O", 0.1423, 0.8115, 0.6145], ["Si", 0.2739, 0.8069, 0.8701], ["O", 0.9041, 0.4052, 0.691], ["Nb", 0.9685, 0.928, 0.7553], ["Si", 0.381, 0.4612, 0.7174], ["Si", 0.407, 0.4971, 0.784], ["Nb", 0.9197, 0.7696, 0.6882], ["O", 0.6863, 0.4143, 0.8396], ["O", 0.1171, 0.4583, 0.8341], ["O", 0.5657, 0.5668, 0.7997], ["Si", 0.7925, 0.6604, 0.9324], ["O", 0.6627, 0.325, 0.614], ["O", 0.8529, 0.3441, 0.8692], ["O", 0.3028, 0.8816, 0.8385], ["O", 0.0868, 0.9241, 0.6916], ["O", 0.6462, 0.3366, 0.7135], ["O", 0.473, 0.4781, 0.9648], ["Nb", 0.2928, 0.4582, 0.9317], ["Si", 0.1721, 0.6774, 0.9545], ["O", 0.1334, 0.4255, 0.9091], ["O", 0.996, 0.0396, 0.6165], ["Si", 0.9954, 0.6684, 0.627], ["O", 0.502, 0.0344, 0.6153], ["O", 0.3206, 0.6475, 0.6142], ["Si", 0.9567, 0.3295, 0.7528], ["O", 0.8225, 0.2638, 0.8167], ["O", 0.1394, 0.5239, 0.6575], ["O", 0.323, 0.3282, 0.7944], ["O", 0.1086, 0.7652, 0.875], ["O", 0.4671, 0.9813, 0.963], ["Nb", 0.0487, 0.3792, 0.8708], ["O", 0.9396, 0.693, 0.9164], ["Nb", 0.5284, 0.5398, 0.6572], ["O", 0.7653, 0.7317, 0.8471], ["O", 0.0139, 0.2917, 0.7245], ["O", 0.0701, 0.8329, 0.7676], ["Nb", 0.3486, 0.9705, 0.9293]]}, "structure_after_r2scan": {"lattice_angstrom": [[9.228, 5.328, 0.0], [-9.228, 5.328, 0.0], [0.0, 0.0, 47.281]], "sites_fractional": [["Si", 0.0, 0.5023, 0.5783], ["Si", 0.1653, 0.8319, 0.5799], ["Si", 0.0003, 0.0065, 0.581], ["Si", 0.1693, 0.3404, 0.5786], ["Si", 0.3336, 0.6646, 0.5797], ["Si", 0.3348, 0.1691, 0.5794], ["Si", 0.5074, 0.5041, 0.5802], ["Si", 0.6717, 0.8347, 0.5791], ["Si", 0.5025, 0.0038, 0.5804], ["Si", 0.6693, 0.3337, 0.579], ["Si", 0.836, 0.6682, 0.5784], ["Si", 0.8374, 0.1691, 0.5798], ["C", 0.1692, 0.6682, 0.5658], ["C", 0.333, 0.0, 0.5672], ["C", 0.1683, 0.1705, 0.5673], ["C", 0.3389, 0.5023, 0.566], ["C", 0.5015, 0.8347, 0.5681], ["C", 0.5019, 0.3346, 0.5665], ["C", 0.6703, 0.6688, 0.5658], ["C", 0.8353, 0.0028, 0.566], ["C", 0.67, 0.1672, 0.5665], ["C", 0.8331, 0.5002, 0.5653], ["C", 0.0022, 0.8396, 0.5668], ["C", 0.0008, 0.3359, 0.5659], ["Si", 0.1673, 0.6669, 0.5263], ["Si", 0.3329, 0.9995, 0.5268], ["Si", 0.1668, 0.167, 0.5267], ["Si", 0.3346, 0.5003, 0.5264], ["Si", 0.5, 0.8336, 0.527], ["Si", 0.5002, 0.3338, 0.5265], ["Si", 0.6673, 0.6667, 0.5263], ["Si", 0.8338, 0.0004, 0.5264], ["Si", 0.6675, 0.1665, 0.5266], ["Si", 0.8328, 0.4995, 0.526], ["Si", 0.0003, 0.8351, 0.5267], ["Si", 0.9996, 0.3337, 0.5262], ["C", 0.1667, 0.5, 0.5131], ["C", 0.3333, 0.8333, 0.5131], ["C", 0.1667, 1.0, 0.5131], ["C", 0.3333, 0.3333, 0.5131], ["C", 0.5, 0.6667, 0.5131], ["C", 0.5, 0.1667, 0.5131], ["C", 0.6667, 0.5, 0.5131], ["C", 0.8333, 0.8333, 0.5131], ["C", 0.6667, 1.0, 0.5131], ["C", 0.8333, 0.3333, 0.5131], ["C", 0.0, 0.6667, 0.5131], ["C", 0.0, 0.1667, 0.5131], ["Si", 0.1667, 0.5, 0.4731], ["Si", 0.3333, 0.8333, 0.4731], ["Si", 0.1667, 1.0, 0.4731], ["Si", 0.3333, 0.3333, 0.4731], ["Si", 0.5, 0.6667, 0.4731], ["Si", 0.5, 0.1667, 0.4731], ["Si", 0.6667, 0.5, 0.4731], ["Si", 0.8333, 0.8333, 0.4731], ["Si", 0.6667, 1.0, 0.4731], ["Si", 0.8333, 0.3333, 0.4731], ["Si", 0.0, 0.6667, 0.4731], ["Si", 0.0, 0.1667, 0.4731], ["C", 0.1667, 0.6667, 0.4598], ["C", 0.3333, 0.0, 0.4598], ["C", 0.1667, 0.1667, 0.4598], ["C", 0.3333, 0.5, 0.4598], ["C", 0.5, 0.8333, 0.4598], ["C", 0.5, 0.3333, 0.4598], ["C", 0.6667, 0.6667, 0.4598], ["C", 0.8333, 0.0, 0.4598], ["C", 0.6667, 0.1667, 0.4598], ["C", 0.8333, 0.5, 0.4598], ["C", 0.0, 0.8333, 0.4598], ["C", 0.0, 0.3333, 0.4598], ["Si", 0.1667, 0.6667, 0.4198], ["Si", 0.3333, 0.0, 0.4198], ["Si", 0.1667, 0.1667, 0.4198], ["Si", 0.3333, 0.5, 0.4198], ["Si", 0.5, 0.8333, 0.4198], ["Si", 0.5, 0.3333, 0.4198], ["Si", 0.6667, 0.6667, 0.4198], ["Si", 0.8333, 0.0, 0.4198], ["Si", 0.6667, 0.1667, 0.4198], ["Si", 0.8333, 0.5, 0.4198], ["Si", 0.0, 0.8333, 0.4198], ["Si", 0.0, 0.3333, 0.4198], ["C", 1.0, 0.5, 0.4066], ["C", 0.1667, 0.8333, 0.4066], ["C", 0.0, 0.0, 0.4066], ["C", 0.1667, 0.3333, 0.4066], ["C", 0.3333, 0.6667, 0.4066], ["C", 0.3333, 0.1667, 0.4066], ["C", 0.5, 0.5, 0.4066], ["C", 0.6667, 0.8333, 0.4066], ["C", 0.5, 1.0, 0.4066], ["C", 0.6667, 0.3333, 0.4066], ["C", 0.8333, 0.6667, 0.4066], ["C", 0.8333, 0.1667, 0.4066], ["Si", 1.0, 0.5, 0.3666], ["Si", 0.1667, 0.8333, 0.3666], ["Si", 0.0, 0.0, 0.3666], ["Si", 0.1667, 0.3333, 0.3666], ["Si", 0.3333, 0.6667, 0.3666], ["Si", 0.3333, 0.1667, 0.3666], ["Si", 0.5, 0.5, 0.3666], ["Si", 0.6667, 0.8333, 0.3666], ["Si", 0.5, 1.0, 0.3666], ["Si", 0.6667, 0.3333, 0.3666], ["Si", 0.8333, 0.6667, 0.3666], ["Si", 0.8333, 0.1667, 0.3666], ["C", 0.1667, 0.6667, 0.3532], ["C", 0.3333, 0.0, 0.3532], ["C", 0.1667, 0.1667, 0.3532], ["C", 0.3333, 0.5, 0.3532], ["C", 0.5, 0.8333, 0.3532], ["C", 0.5, 0.3333, 0.3532], ["C", 0.6667, 0.6667, 0.3532], ["C", 0.8333, 0.0, 0.3532], ["C", 0.6667, 0.1667, 0.3532], ["C", 0.8333, 0.5, 0.3532], ["C", 0.0, 0.8333, 0.3532], ["C", 0.0, 0.3333, 0.3532], ["H", 0.1667, 0.6667, 0.3306], ["H", 0.3333, 0.0, 0.3306], ["H", 0.1667, 0.1667, 0.3306], ["H", 0.3333, 0.5, 0.3306], ["H", 0.5, 0.8333, 0.3306], ["H", 0.5, 0.3333, 0.3306], ["H", 0.6667, 0.6667, 0.3306], ["H", 0.8333, 0.0, 0.3306], ["H", 0.6667, 0.1667, 0.3306], ["H", 0.8333, 0.5, 0.3306], ["H", 0.0, 0.8333, 0.3306], ["H", 0.0, 0.3333, 0.3306], ["Si", 0.9994, 0.5012, 0.0001], ["Si", 0.1664, 0.8327, 0.0024], ["Si", 0.9981, 0.9995, 0.0004], ["Si", 0.1655, 0.3331, 0.9989], ["Si", 0.3295, 0.6608, 0.002], ["Si", 0.3349, 0.1655, 0.9992], ["Si", 0.4936, 0.494, 0.9993], ["Si", 0.662, 0.8314, 0.0013], ["Si", 0.4924, 0.9945, 0.998], ["Si", 0.6635, 0.3316, 0.0007], ["Si", 0.829, 0.6633, 1.0], ["Si", 0.83, 0.1629, 1.0], ["C", 0.1647, 0.665, 0.0149], ["C", 0.3319, 0.9994, 0.0135], ["C", 0.1665, 0.166, 0.0121], ["C", 0.3312, 0.4968, 0.0138], ["C", 0.4954, 0.8311, 0.0131], ["C", 0.498, 0.332, 0.0138], ["C", 0.6621, 0.6632, 0.0126], ["C", 0.8312, 0.9978, 0.0141], ["C", 0.662, 0.1623, 0.012], ["C", 0.832, 0.4984, 0.013], ["C", 0.9974, 0.8315, 0.0128], ["C", 0.9974, 0.3322, 0.0121], ["Si", 0.1662, 0.6661, 0.054], ["Si", 0.3337, 0.0004, 0.0533], ["Si", 0.167, 0.1668, 0.0527], ["Si", 0.3331, 0.4991, 0.0534], ["Si", 0.4991, 0.8334, 0.0532], ["Si", 0.4993, 0.3331, 0.0533], ["Si", 0.6654, 0.6655, 0.053], ["Si", 0.8331, 0.9997, 0.0535], ["Si", 0.6653, 0.1652, 0.0527], ["Si", 0.8332, 0.4996, 0.0532], ["Si", 0.9993, 0.8331, 0.0532], ["Si", 0.9996, 0.3332, 0.0528], ["C", 0.1667, 0.5, 0.0665], ["C", 0.3333, 0.8333, 0.0665], ["C", 0.1667, 1.0, 0.0665], ["C", 0.3333, 0.3333, 0.0665], ["C", 0.5, 0.6667, 0.0665], ["C", 0.5, 0.1667, 0.0665], ["C", 0.6667, 0.5, 0.0665], ["C", 0.8333, 0.8333, 0.0665], ["C", 0.6667, 1.0, 0.0665], ["C", 0.8333, 0.3333, 0.0665], ["C", 0.0, 0.6667, 0.0665], ["C", 0.0, 0.1667, 0.0665], ["Si", 0.1667, 0.5, 0.1065], ["Si", 0.3333, 0.8333, 0.1065], ["Si", 0.1667, 1.0, 0.1065], ["Si", 0.3333, 0.3333, 0.1065], ["Si", 0.5, 0.6667, 0.1065], ["Si", 0.5, 0.1667, 0.1065], ["Si", 0.6667, 0.5, 0.1065], ["Si", 0.8333, 0.8333, 0.1065], ["Si", 0.6667, 1.0, 0.1065], ["Si", 0.8333, 0.3333, 0.1065], ["Si", 0.0, 0.6667, 0.1065], ["Si", 0.0, 0.1667, 0.1065], ["C", 0.1667, 0.6667, 0.1198], ["C", 0.3333, 0.0, 0.1198], ["C", 0.1667, 0.1667, 0.1198], ["C", 0.3333, 0.5, 0.1198], ["C", 0.5, 0.8333, 0.1198], ["C", 0.5, 0.3333, 0.1198], ["C", 0.6667, 0.6667, 0.1198], ["C", 0.8333, 0.0, 0.1198], ["C", 0.6667, 0.1667, 0.1198], ["C", 0.8333, 0.5, 0.1198], ["C", 0.0, 0.8333, 0.1198], ["C", 0.0, 0.3333, 0.1198], ["Si", 0.1667, 0.6667, 0.1598], ["Si", 0.3333, 0.0, 0.1598], ["Si", 0.1667, 0.1667, 0.1598], ["Si", 0.3333, 0.5, 0.1598], ["Si", 0.5, 0.8333, 0.1598], ["Si", 0.5, 0.3333, 0.1598], ["Si", 0.6667, 0.6667, 0.1598], ["Si", 0.8333, 0.0, 0.1598], ["Si", 0.6667, 0.1667, 0.1598], ["Si", 0.8333, 0.5, 0.1598], ["Si", 0.0, 0.8333, 0.1598], ["Si", 0.0, 0.3333, 0.1598], ["C", 1.0, 0.5, 0.173], ["C", 0.1667, 0.8333, 0.173], ["C", 0.0, 0.0, 0.173], ["C", 0.1667, 0.3333, 0.173], ["C", 0.3333, 0.6667, 0.173], ["C", 0.3333, 0.1667, 0.173], ["C", 0.5, 0.5, 0.173], ["C", 0.6667, 0.8333, 0.173], ["C", 0.5, 1.0, 0.173], ["C", 0.6667, 0.3333, 0.173], ["C", 0.8333, 0.6667, 0.173], ["C", 0.8333, 0.1667, 0.173], ["Si", 1.0, 0.5, 0.213], ["Si", 0.1667, 0.8333, 0.213], ["Si", 0.0, 0.0, 0.213], ["Si", 0.1667, 0.3333, 0.213], ["Si", 0.3333, 0.6667, 0.213], ["Si", 0.3333, 0.1667, 0.213], ["Si", 0.5, 0.5, 0.213], ["Si", 0.6667, 0.8333, 0.213], ["Si", 0.5, 1.0, 0.213], ["Si", 0.6667, 0.3333, 0.213], ["Si", 0.8333, 0.6667, 0.213], ["Si", 0.8333, 0.1667, 0.213], ["C", 0.1667, 0.6667, 0.2263], ["C", 0.3333, 0.0, 0.2263], ["C", 0.1667, 0.1667, 0.2263], ["C", 0.3333, 0.5, 0.2263], ["C", 0.5, 0.8333, 0.2263], ["C", 0.5, 0.3333, 0.2263], ["C", 0.6667, 0.6667, 0.2263], ["C", 0.8333, 0.0, 0.2263], ["C", 0.6667, 0.1667, 0.2263], ["C", 0.8333, 0.5, 0.2263], ["C", 0.0, 0.8333, 0.2263], ["C", 0.0, 0.3333, 0.2263], ["H", 0.1667, 0.6667, 0.249], ["H", 0.3333, 0.0, 0.249], ["H", 0.1667, 0.1667, 0.249], ["H", 0.3333, 0.5, 0.249], ["H", 0.5, 0.8333, 0.249], ["H", 0.5, 0.3333, 0.249], ["H", 0.6667, 0.6667, 0.249], ["H", 0.8333, 0.0, 0.249], ["H", 0.6667, 0.1667, 0.249], ["H", 0.8333, 0.5, 0.249], ["H", 0.0, 0.8333, 0.249], ["H", 0.0, 0.3333, 0.249], ["Nb", 0.5169, 0.3244, 0.939], ["Si", 0.6931, 0.8256, 0.6468], ["O", 0.6599, 0.8424, 0.9666], ["Si", 0.9278, 0.1072, 0.6362], ["O", 0.7993, 0.9895, 0.6568], ["O", 0.9719, 0.8798, 0.8782], ["O", 0.7612, 0.7262, 0.6602], ["O", 0.8979, 0.6043, 0.7155], ["O", 0.8657, 0.8293, 0.724], ["O", 0.4225, 0.0656, 0.7327], ["O", 0.2677, 0.4741, 0.7066], ["O", 0.973, 0.6513, 0.6597], ["O", 0.8037, 0.9798, 0.8414], ["O", 0.0347, 0.2169, 0.6608], ["O", 0.4335, 0.4941, 0.7508], ["O", 0.5298, 0.5178, 0.6143], ["Nb", 0.5189, 0.9066, 0.8219], ["O", 0.5369, 0.5395, 0.6979], ["O", 0.3539, 0.2784, 0.7141], ["O", 0.2145, 0.0076, 0.8071], ["Nb", 0.6284, 0.5079, 0.837], ["O", 0.51, 0.754, 0.8396], ["O", 0.0866, 0.39, 0.7786], ["O", 0.3485, 0.318, 0.9191], ["Si", 0.0535, 0.8153, 0.897], ["O", 0.8598, 0.8855, 0.7853], ["O", 0.1792, 0.8201, 0.9675], ["O", 0.3563, 0.1666, 0.9649], ["O", 0.6002, 0.0788, 0.8444], ["O", 0.3187, 0.6596, 0.8732], ["Si", 0.4765, 0.6601, 0.8746], ["O", 0.8893, 0.3952, 0.7472], ["Si", 0.7398, 0.2431, 0.8422], ["O", 0.3447, 0.17, 0.6147], ["Nb", 0.0839, 0.3672, 0.6875], ["O", 0.0234, 0.5321, 0.9652], ["O", 0.8012, 0.8076, 0.9249], ["O", 0.3829, 0.8747, 0.7876], ["O", 0.9864, 0.9998, 0.9654], ["O", 0.9975, 0.5197, 0.6127], ["Nb", 0.4998, 0.1829, 0.6358], ["O", 0.8272, 0.142, 0.9655], ["O", 0.3364, 0.5351, 0.7998], ["O", 0.2359, 0.7356, 0.9243], ["O", 0.8669, 0.1435, 0.7654], ["O", 0.0255, 0.1576, 0.8718], ["O", 0.6632, 0.5046, 0.9221], ["Nb", 0.8554, 0.0653, 0.8012], ["O", 0.8537, 0.1712, 0.6146], ["O", 0.4901, 0.5228, 0.861], ["O", 0.8239, 0.6574, 0.9659], ["O", 0.4368, 0.6016, 0.9099], ["O", 0.8558, 0.6634, 0.6126], ["O", 0.1759, 0.9492, 0.9163], ["Si", 0.8426, 0.4339, 0.7171], ["O", 0.1757, 0.3466, 0.9648], ["O", 0.3343, 0.4439, 0.6536], ["Si", 0.1685, 0.4876, 0.8057], ["Si", 0.2429, 0.4989, 0.634], ["Si", 0.1861, 0.1275, 0.7915], ["O", 0.3046, 0.6451, 0.9671], ["O", 0.5494, 0.3587, 0.6593], ["O", 0.1373, 0.6213, 0.8081], ["O", 0.6923, 0.8359, 0.6128], ["O", 0.457, 0.0909, 0.6715], ["O", 0.059, 0.1404, 0.8078], ["O", 0.6495, 0.9427, 0.7935], ["O", 0.494, 0.1643, 0.919], ["O", 0.402, 0.9259, 0.8931], ["O", 0.6412, 0.7935, 0.8826], ["O", 0.1237, 0.0662, 0.7595], ["O", 0.164, 0.3593, 0.6127], ["Nb", 0.8324, 0.9378, 0.8774], ["O", 0.5312, 0.7208, 0.6567], ["Nb", 0.8224, 0.9809, 0.9457], ["O", 0.8264, 0.0523, 0.9093], ["O", 0.6541, 0.3359, 0.9663], ["Nb", 0.2055, 0.8224, 0.8003], ["Nb", 0.4726, 0.1928, 0.7067], ["O", 0.1409, 0.8053, 0.6144], ["Si", 0.2909, 0.7945, 0.8719], ["O", 0.9216, 0.3917, 0.6922], ["Nb", 0.9667, 0.8742, 0.7567], ["Si", 0.3964, 0.4476, 0.7177], ["Si", 0.4154, 0.4578, 0.7839], ["Nb", 0.919, 0.75, 0.6874], ["O", 0.6788, 0.3552, 0.8392], ["O", 0.1283, 0.4122, 0.8372], ["O", 0.5717, 0.5175, 0.7994], ["Si", 0.8003, 0.6583, 0.9323], ["O", 0.6627, 0.32, 0.6136], ["O", 0.8506, 0.2957, 0.8699], ["O", 0.3206, 0.8592, 0.8394], ["O", 0.0785, 0.9111, 0.6867], ["O", 0.6692, 0.3339, 0.714], ["O", 0.4738, 0.4739, 0.9646], ["Nb", 0.3037, 0.4509, 0.9322], ["Si", 0.1736, 0.6719, 0.9546], ["O", 0.1428, 0.4072, 0.9073], ["O", 0.9977, 0.0316, 0.6159], ["Si", 0.9953, 0.66, 0.6265], ["O", 0.5034, 0.0272, 0.6148], ["O", 0.3227, 0.6424, 0.6142], ["Si", 0.9714, 0.3054, 0.7534], ["O", 0.8351, 0.2277, 0.817], ["O", 0.1456, 0.5139, 0.6582], ["O", 0.3296, 0.2841, 0.7898], ["O", 0.1236, 0.7515, 0.8751], ["O", 0.4703, 0.9779, 0.9631], ["Nb", 0.0433, 0.3303, 0.8723], ["O", 0.9435, 0.6784, 0.9162], ["Nb", 0.5339, 0.53, 0.6567], ["O", 0.7861, 0.6674, 0.8418], ["O", 0.0324, 0.276, 0.7248], ["O", 0.0687, 0.7791, 0.7706], ["Nb", 0.3516, 0.9646, 0.9297]]}, "definitions": "The barrier for holes is the channel's valence edge less the insulator's, and that for electrons is the insulator's conduction edge less the channel's. By our own rule, the glass's valence edge passes over one filled level for every 20 anions, which in oxides usually puts it 0.2 to 0.7 eV under the highest, and with nitrogen can put it further. Its conduction edge passes over up to as many empty levels that are spread over fewer than ten atoms.", "run_times": ["r²SCAN and HSE06 on the channel's crystal (8 atoms): 8 s on 16 vCPUs (Intel Xeon).", "melt, quench and vibrations of the glass with PET-MAD, 6 runs (104 atoms): 958 to 1,610 s each on 4 vCPUs (AMD EPYC, Intel Xeon).", "r²SCAN relaxation of the glass in the DFT code, 6 runs (104 atoms): 196 to 941 s each on 16 vCPUs (AMD EPYC, Intel Xeon).", "levels of the glass in the DFT code, once with HSE06 and twice with dielectric-dependent PBE0, 6 runs (104 atoms): 243 to 630 s each on 16 vCPUs (AMD EPYC, Intel Xeon).", "melt and quench of the insulator on the channel with PET-MAD, 10 runs (284 atoms): 735 to 2,336 s each on 16 vCPUs (AMD EPYC, Intel Xeon).", "r²SCAN relaxation of the stack in the DFT code, 10 runs (380 atoms): 230 to 624 s each on 16 vCPUs (AMD EPYC, Intel Xeon)."]}